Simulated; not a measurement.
{"formula": "SrCaZnAs2", "space_group": "Cmc2_1", "property": "dielectric response", "method": {"name": "r²SCAN perturbation theory for the field, and r²SCAN+rVV10 finite displacements for the vibrations, at 0 K", "program": "dft", "known_error": "In our tests against measurements, in r²SCAN, electronic permittivities of main-group and closed-shell compounds were typically 4% too high (65 crystals), and static ones under 20 were 4% off (85, mostly measured at room temperature)."}, "notes": ["In our tests on crystals that have gaps under 1.5 eV and no Pb or Bi, the electronic permittivity was up to 40% off.", "The indices and the reflectance, at normal incidence, hold well below the gap and above the vibrations, and the polarisability is by Clausius and Mossotti's relation. A single permittivity is a mean over directions, and the single index and the reflectance follow from the mean electronic permittivity. The principal indices are listed lowest first, and the birefringence is their spread.", "Tensors have x along a and y in the plane of a and b, and a Born tensor is that of the atom at its site's listed position, with a row for each direction of the field. An element's sites are numbered in the structure's order.", "The listed frequencies are harmonic, at Γ and transverse, with each degenerate set given once. Stability away from Γ wasn't calculated.", "The static permittivity is for a cell that keeps its shape, so it leaves out any part from a piezoelectric strain."], "caution": "Some of these results are doubtful; see the notes after them.", "values": {"static_permittivity": 16.0, "electronic_permittivity": 9.12, "ionic_permittivity": 6.88, "refractive_index": 3.02, "principal_refractive_indices": [2.984, 3.022, 3.054], "birefringence": 0.071, "reflectance_below_the_gap": 0.253, "electronic_polarisability_Å3_per_formula_unit": 21.5, "static_permittivity_tensor": [[14.8, 0, 0], [0, 16.1, 0], [0, 0, 17.0]], "electronic_permittivity_tensor": [[9.33, 0, 0], [0, 8.9, 0], [0, 0, 9.13]], "born_charges_e": [{"site": "Sr", "mean": 2.5, "tensor": [[2.18, 0, 0], [0, 3.32, 0.38], [0, 0.49, 2.0]]}, {"site": "Ca", "mean": 1.96, "tensor": [[2.29, 0, 0], [0, 1.37, 0.21], [0, 0.14, 2.23]]}, {"site": "Zn", "mean": 1.66, "tensor": [[1.95, 0, 0], [0, 1.37, 0.17], [0, -0.18, 1.65]]}, {"site": "As1", "mean": -3.04, "tensor": [[-3.29, 0, 0], [0, -3.18, 0.15], [0, -0.05, -2.67]]}, {"site": "As2", "mean": -3.08, "tensor": [[-3.13, 0, 0], [0, -2.88, -0.38], [0, -0.18, -3.22]]}], "infrared_active_frequencies_cm-1": [79, 83, 86, 103, 107, 108, 115, 124, 124, 145, 147, 161, 163, 166, 176, 180, 195, 204, 219, 221, 224, 263], "permittivity_that_each_adds": [0.46, 0.05, 0.17, 0.13, 0.01, 0.29, 0.38, 0.08, 0.0, 1.37, 0.01, 0.64, 0.02, 0.17, 0.06, 0.49, 1.46, 0.62, 0.22, 0.25, 0.01, 0.0], "other_optical_frequencies_cm-1": [82, 110, 153, 179, 204], "highest_polar_longitudinal_frequency_cm-1": 263}, "structure": {"cell": {"a": 4.261, "b": 16.57, "c": 6.993}, "sites": [["Sr", "4a", 0, 0.2024, 0], ["Ca", "4a", 0, 0.025, 0.3083], ["Zn", "4a", 0, 0.408, 0.1511], ["As", "4a", 0, 0.1641, 0.5573], ["As", "4a", 0, 0.44, 0.5195]], "relaxed_in": "r²SCAN+rVV10", "starting_structure": "a guess, made by putting other elements into another crystal's structure, and relaxing or resizing it with learned potentials"}, "ground_state": {"method": "r²SCAN+rVV10", "program": "dft", "energy_above_hull_meV_per_atom": 0, "magnetic_order": "none"}, "notes_on_the_results": {"notes": ["The least direct gap is only 1.16 eV in r²SCAN+rVV10, whose gaps are usually too narrow, so the electronic permittivity and the figures that grow with it may be too large. In our tests r²SCAN's ε∞ was 7% above measurement in GaAs, but 29% in Cu₂O, whose band edge has d states.", "Of the 6.88 that the ions add to the mean permittivity, 1.46 comes from the vibration at 195 cm⁻¹ (kinetic energy 55% As and 34% Zn), 1.37 from that at 145 cm⁻¹ (54% Sr and 45% As) and 0.64 from that at 161 cm⁻¹ (49% As, 32% Zn and 14% Ca). The lowest vibration that adds 0.1 or more is at 79 cm⁻¹ (67% Sr, 17% Zn and 14% As), and adds 0.46. The polar vibrations' mean frequency, weighted by what each adds and taken over inverse squares, is 140 cm⁻¹.", "The lowest optical vibration's kinetic energy is 67% Sr, 17% Zn and 14% As, and the highest one's 92% Ca.", "The remaining notes are on the crystal's structure and ground state.", "At its size, the gap in r²SCAN+rVV10 is typically 20 to 40% too narrow, by our tests, and can be under half the real one."]}, "run_times": {"this_property": ["r²SCAN+rVV10 finite-difference Γ-point phonons with their ground state (10 atoms, 135 k-points): 1.7 min on 16 vCPUs (AMD EPYC).", "r²SCAN DFPT permittivity and Born charges with their ground state (10 atoms, 135 k-points, 288-point k-mesh for the density and further k-points of its own for the field's response): 99 s on 16 vCPUs (AMD EPYC).", "Together these used 54 vCPU-minutes."]}}